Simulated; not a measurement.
{"formula": "TiS2", "space_group": "P6_3/mmc", "property": "electric field gradients and quadrupole couplings", "method": {"name": "r²SCAN+rVV10", "program": "dft", "known_error": "In our tests on 74 crystals, 83 quadrupole couplings of various elements lay typically 10% from the measured ones, and within 25% four times in five, though small ones can be far off."}, "notes": ["The gradients are for atoms at rest. Vzz is the tensor's principal value of largest size. A coupling is the size of eQVzz/h, for the isotope's tabulated quadrupole moment Q (Stone, IAEA, INDC(NDS)-0833, 2021)."], "caution": "The crystal's structure or ground state is in some doubt; see the notes after the results.", "values": {"sites": {"Ti": {"Vzz_1e21_V_per_m2": -1.66, "asymmetry": 0.0, "Vzz_axis": "along c", "isotope": "49Ti", "quadrupole_coupling_size_MHz": 9.89, "highest_NQR_line_MHz": 2.12}, "S": {"Vzz_1e21_V_per_m2": -1.28, "asymmetry": 0.0, "isotope": "33S", "quadrupole_coupling_size_MHz": 2.15, "highest_NQR_line_MHz": 1.08}}}, "structure": {"cell": {"a": 3.411, "c": 12.595}, "sites": [["Ti", "2a", 0, 0, 0], ["S", "4f", "1/3", "2/3", 0.1115]], "relaxed_in": "r²SCAN+rVV10", "starting_structure": "a calculated one from the Alexandria database"}, "ground_state": {"method": "r²SCAN+rVV10", "program": "dft", "energy_above_hull_meV_per_atom": 27, "magnetic_order": "none"}, "notes_on_the_results": {"notes": ["The remaining notes are on the crystal's structure and ground state.", "The crystal lies 27 meV per atom above another structure of this formula, one from the Materials Project in space group P-3m1.", "In r²SCAN+rVV10, a gap as narrow as this crystal's is often half the real one, or less."]}, "run_times": {"this_property": ["r²SCAN+rVV10 single point with electric field gradients (6 atoms, 363 k-points): 7 s on 4 vCPUs (AMD EPYC)."]}}